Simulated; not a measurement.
{"formula": "CuGaGeS4", "space_group": "I-4", "property": "Raman spectrum", "method": {"name": "harmonic modes at Γ, from force constants, Born charges and Raman tensors by perturbation theory in r²SCAN, with Placzek's formula for a powder's areas at 532 nm and 300 K, off resonance", "program": "The DFT code, with our own scripts for the modes, their symmetries and their areas", "known_error": "In our tests on 40 insulators, half of 110 measured Raman lines were met within 1.4%, and nine in ten within 7%; the line of largest area was the one that is measured strongest in 8 of 10 crystals (whose spectra we took from memory), and no efficiency was set against a measured one."}, "notes": ["Strongest means of largest area. Widths aren't calculated, and a narrow line may stand taller.", "Only a few kinds of bond are examined in naming a mode's motion, so it may also stretch others.", "Copper's filled 3d levels lie too high in r²SCAN, which often makes the gap far too narrow, so the electrons' response may be several times too large.", "Stability away from Γ wasn't calculated.", "The remaining notes are on the crystal's structure and ground state.", "r²SCAN puts Cu's and Ag's filled d levels too high, so such a compound's gap is typically 0.6 to 1.1 eV too narrow, and can close."], "caution": "Some of these results are doubtful; see the notes after them.", "structure": {"cell": {"a": 5.246, "c": 10.254}, "sites": [["Cu", "2a", 0, 0, 0], ["Ga", "2c", 0, 0.5, 0.25], ["Ge", "2b", 0, 0, 0.5], ["S", "8g", 0.2367, 0.2533, 0.6278]], "relaxed_in": "r²SCAN", "starting_structure": "a calculated one, made by putting other elements into a structure from the Materials Project or the Crystallography Open Database and relaxing it with the learned potential PET-OMat"}, "values": {"lines_allowed_by_symmetry": 13, "strongest_line_cm-1": 314, "strongest_line_percent_of_area": 41, "strongest_line_efficiency_1e-9_per_cm_per_sr": 5500, "total_efficiency_1e-9_per_cm_per_sr": 14000, "lines": [{"frequency_cm-1": 98, "symmetry": "E", "area_percent_of_strongest": 4, "kinetic_energy_and_motion": "Cu 53%, S 26%, Ga 21%"}, {"frequency_cm-1": 107, "symmetry": "B", "area_percent_of_strongest": 2, "kinetic_energy_and_motion": "Cu 64%, Ge 19%"}, {"frequency_cm-1": 146, "symmetry": "E", "area_percent_of_strongest": 11, "kinetic_energy_and_motion": "Ge 44%, S 27%, Ga 23%"}, {"frequency_cm-1": 175, "symmetry": "B", "area_percent_of_strongest": 1, "kinetic_energy_and_motion": "Ga 51%, S 38%"}, {"frequency_cm-1": 223, "symmetry": "E", "area_percent_of_strongest": 22, "kinetic_energy_and_motion": "S 69%, Cu 22%"}, {"frequency_cm-1": 229, "symmetry": "A", "area_percent_of_strongest": 16, "kinetic_energy_and_motion": "S 100%"}, {"frequency_cm-1": 238, "symmetry": "B", "area_percent_of_strongest": 40, "kinetic_energy_and_motion": "S 59%, Ge 22%, Cu 16%"}, {"frequency_cm-1": 314, "symmetry": "A", "area_percent_of_strongest": 100, "kinetic_energy_and_motion": "S 100%"}, {"frequency_cm-1": 338, "symmetry": "B", "area_percent_of_strongest": 2, "kinetic_energy_and_motion": "S 83%, Ga 17%; stretches Ga–S"}, {"frequency_cm-1": 342, "symmetry": "E", "area_percent_of_strongest": 2, "kinetic_energy_and_motion": "S 65%, Ga 24%; stretches Ga–S"}, {"frequency_cm-1": 361, "symmetry": "A", "area_percent_of_strongest": 34, "kinetic_energy_and_motion": "S 100%"}, {"frequency_cm-1": 367, "symmetry": "E", "area_percent_of_strongest": 7, "kinetic_energy_and_motion": "S 74%, Ge 23%; stretches Ge–S"}, {"frequency_cm-1": 383, "symmetry": "B", "area_percent_of_strongest": 4, "kinetic_energy_and_motion": "S 73%, Ge 27%; stretches Ge–S"}], "optical_modes_by_where_symmetry_allows_them": {"Raman": "3A", "Raman and infrared": "5B + 5E"}, "mean_electronic_permittivity": 7.03}, "ground_state": {"method": "r²SCAN", "program": "dft", "energy_above_hull_meV_per_atom": 2, "magnetic_order": "none"}, "notes_on_the_results": {"notes": ["In the vibration at 314 cm⁻¹, with the largest move of an atom taken as 0.1 Å, the first-order changes of length include +0.05 Å for Ge–S (2.24 Å long), +0.05 Å for Ga–S (2.29 Å long) and −0.09 Å for Cu–S (2.30 Å long).", "With a least direct gap of only 1.92 eV in r²SCAN, the Raman strengths are rough, and in our test a gap of 1.2 eV gave ZnO the wrong strongest line. They grow fast as a gap narrows, so any error in the gap shows in them, and a laser of 2.33 eV that is near the real gap, or above it, gives other strengths, by resonance.", "Polar modes are given at their transverse frequencies, with only the Raman area that is scattered within about 15 cm⁻¹ of those. Their longitudinal and oblique waves scatter at other frequencies, up to 407 cm⁻¹, and are left out of the lines, the total and the shares."]}, "run_times": {"this_property": ["r²SCAN DFPT Γ-point phonons, permittivity and Born charges with their ground state (7 atoms, 5×5×5 k-mesh, further k-points of its own for the field's response): 20 s on 16 vCPUs (AMD EPYC).", "r²SCAN DFPT Raman tensors and χ⁽²⁾ with their ground state (7 atoms, 5×5×5 k-mesh, further k-points of its own for the field's response): 2.5 min on 16 vCPUs (AMD EPYC).", "Together these used 45 vCPU-minutes."]}}